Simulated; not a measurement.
{"formula": "Na3TcCl7", "space_group": "Cm", "property": "refractive index and optical absorption", "method": {"name": "r²SCAN+rVV10 by independent particles, moved to HSE06's gap, without excitons, local fields, phonons or spin–orbit coupling", "program": "dft", "known_error": "We have no test on magnets, and in our tests on 54 other crystals with direct gaps over 1.2 eV, it missed the refractive index measured below the gap by 3% on average."}, "notes": ["In a magnet one shift for all transitions is crude, and those within an ion's own shell, which colour many such crystals, are missing.", "The onsets share the error of HSE06's gap. In our one test on a magnet of a 4d or 5d metal HSE06's gap was about 2 eV wider than the measured one, and in 44 magnetic insulators of 3d metals it missed by 0.7 eV on average.", "The remaining notes are on the crystal's structure and ground state.", "Without a U, the gap in r²SCAN+rVV10 of a compound with moments on an open d shell can be several times too narrow.", "r²SCAN+rVV10 can choose the wrong magnetic order, or give one to a crystal that really has none."], "values": {"refractive_index_at_long_wavelengths": 1.76, "electronic_permittivity": 3.1, "refractive_index_at_589_nm": 1.82, "refractive_index_at_589_nm_by_polarisation": {"at 24° from c": 1.81, "along b": 1.83, "at 29° from a": 1.83}, "birefringence_at_long_wavelengths": 0.019, "birefringence_at_589_nm": 0.027, "abbe_number": 14, "onset_of_direct_absorption_at_1_per_μm_eV": 3.21, "onset_above_band_gap_eV": 0.04, "onset_of_direct_absorption_at_10_per_μm_eV": 3.38, "direct_absorption_at_589_nm_per_μm": 0, "efficiency_of_an_ideal_solar_cell_0.5_μm_thick_by_direct_absorption_percent": 2.6}, "structure": {"cell": {"a": 10.66, "b": 8.549, "c": 6.602, "beta": 94.81}, "sites": [["Na", "2a", 0, 0, 0], ["Na", "4b", 0.172, 0.2682, 0.4744], ["Tc", "2a", 0.657, 0, 0.9721], ["Cl", "2a", 0.0748, 0, 0.3899], ["Cl", "2a", 0.5316, 0, 0.2486], ["Cl", "2a", 0.7928, 0, 0.6965], ["Cl", "4b", 0.03, 0.3045, 0.8035], ["Cl", "4b", 0.2884, 0.3042, 0.1246]], "relaxed_in": "r²SCAN+rVV10", "starting_structure": "a calculated one from the Alexandria database"}, "ground_state": {"method": "r²SCAN+rVV10", "program": "dft", "energy_above_hull_meV_per_atom": 79, "magnetic_order": "antiferromagnetic"}, "notes_on_the_results": {"notes": ["Every transition is moved up by 1.06 eV, which makes the least direct gap 3.20 eV, as in HSE06. That is also its band gap, to within 0.02 eV.", "The transition across r²SCAN+rVV10's least direct gap is forbidden or nearly so: its Kane energy 2|p|²/m is under 0.01 eV. The first transition at that point whose mean Kane energy is 1 eV or more lies 2.71 eV higher.", "The polarisations' onsets lie close together: their spread, from where one reaches 1 per μm to where all do, is 0.05 eV.", "Up to 10 eV, the mean ε₂, smoothed by 0.1 eV, has 6 peaks, of which the lowest in energy and the most prominent are 0.86 at 3.4 eV, 2.8 at 4.7 eV, 3.1 at 6.9 eV and 3.2 at 7.7 eV.", "Sunlight (AM1.5G) offers 1.1 mA/cm² above the band gap of 3.18 eV, of which a film 500 nm thick on a mirror, with no reflection at its front, absorbs 1.0. With only the radiative loss of a perfect absorber with that gap, a film's efficiency would be 2.6%."]}, "run_times": {"this_property": ["HSE06 single point with band energies (22 atoms, 16 k-points, bands at 4 k-points, spin-polarised): 2.0 min on 32 vCPUs (Intel Xeon).", "r²SCAN+rVV10 single point with independent-particle optics (22 atoms, 72 k-points, 36-point k-mesh for the optics, 208 bands, k·p interpolation between the k-points, spin-polarised): 2.8 min on 16 vCPUs (Intel Xeon).", "r²SCAN+rVV10 single point with independent-particle optics (22 atoms, 72 k-points, 1 k-point for the optics, 50 empty bands, spin-polarised): 2.3 min on 16 vCPUs (Intel Xeon).", "Together these used 2.4 vCPU-hours."]}}